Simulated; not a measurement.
{"property": "segregation of a dopant, solute or vacancy to a planar fault", "host": "Cu", "host_structure": "fcc", "fault": "intrinsic stacking fault on (1 1 1)", "guest": "Pt on a site of Cu", "series": ["Guests on sites of Cu at the intrinsic stacking fault on (1 1 1) in fcc Cu"], "definition": "A segregation energy is that of the cell with the guest at a site, less that with it at the reference, 11.4 Å from the fault's middle. A negative one means that the fault binds the guest.", "method": "r²SCAN in our DFT code, with plane waves and PAW, in a fixed periodic cell of 132 sites, in which the faults lie 23 Å apart and the guest 8.8 Å from its images. The learned potential PET-MAD, which knows no charge, relaxed 15 starts, with the guest or its neighbours pushed off each site. r²SCAN relaxed every atom, from each ideal site, keeping each start's symmetry. The plane waves faded out smoothly about a cutoff of 570 eV, with Gaussian smearing of 0.2 eV, and energies are taken to zero width. It was relaxed on 4×4×1 k-points, and its energy is on 7×7×2. Our DFT code's search for lower electronic states ran on each final structure, on the coarser mesh, and included magnetic ones. PBEsol and RPBE repeated the main sites as single points on r²SCAN's structures, at 360 and 360 eV. The structures were scaled by 0.997 for PBEsol and 1.027 for RPBE, which brings the pure host to that functional's own volume. As one of a random few per cent, r²SCAN's single points were repeated in VASP 6.6.1, at 520 eV and from our DFT code's moments, on the coarser mesh and with our DFT code's change to the finer one added. There is no spin–orbit coupling, and no vibration or temperature. Neighbours are listed out to 3.08 Å, or to 1.22 times the nearest one's distance if that is more.", "known_errors": "No segregation energy has been checked directly. The changes that they imply in an intrinsic fault's energy missed their check against four measured alloys of Cu and Ag, with 5 to 10% of solute: all fell, as measured, but the median error was 75% (8 mJ/m²), and the three of Cu fell too far. Wider or longer cells, or denser k-meshes, moved the energies of ten substitutional solutes in nonmagnetic elemental metals by 0.005 eV (5%) on average, and at most by 0.02. Larger cells weren't tried in compounds. A search with three times the starts and no symmetry changed one of 13 cases drawn at random, none of them an interstitial, by over 0.01 eV. That was Ni in TiN, by 0.06, which can leave its site in several directions. A metal's expansion is an estimate, corrected by the finer mesh's stress and a guessed stiffness, and can differ by 0.05 Å from its relaxed structure's.", "segregation_energy_on_the_site_nearest_the_fault's_middle_eV": {"r2SCAN": 0.006, "PBEsol": 0.006, "RPBE": 0.009, "r2SCAN in VASP": 0.007}, "agreement": "Every method is within 0.01 of zero.", "lowest_site_near_the_fault": {"height_ang": -5.17, "segregation_energy_eV": {"r2SCAN": -0.007, "PBEsol": -0.006, "RPBE": -0.005, "r2SCAN in VASP": -0.008}}, "sites": [{"height_ang": -1.04, "segregation_energy_eV": {"r2SCAN": 0.006, "PBEsol": 0.006, "RPBE": 0.009, "r2SCAN in VASP": 0.007}, "r2SCAN": {"without_the_guest": {"stacking": "hexagonal", "neighbours_ang": "9 Cu at 2.529, 3 Cu at 2.535", "bader_charge_e": 0.0}, "neighbours_ang": "6 Cu at 2.570, 3 Cu at 2.579, 3 Cu at 2.588", "move_off_the_site_ang": 0.01, "bader_charge_e": -0.74, "segregation_on_the_coarser_mesh_eV": 0.004}}, {"height_ang": -3.1, "segregation_energy_eV": {"r2SCAN": -0.002, "PBEsol": -0.001, "RPBE": 0.0, "r2SCAN in VASP": -0.002}, "r2SCAN": {"without_the_guest": {"stacking": "cubic", "neighbours_ang": "12 Cu at 2.528", "bader_charge_e": 0.0}, "neighbours_ang": "6 Cu at 2.569, 3 Cu at 2.575, 3 Cu at 2.581", "move_off_the_site_ang": 0.01, "bader_charge_e": -0.74, "segregation_on_the_coarser_mesh_eV": 0.001}}, {"height_ang": -5.17, "segregation_energy_eV": {"r2SCAN": -0.007, "PBEsol": -0.006, "RPBE": -0.005, "r2SCAN in VASP": -0.008}, "r2SCAN": {"without_the_guest": {"stacking": "cubic", "neighbours_ang": "12 Cu at 2.528", "bader_charge_e": 0.0}, "neighbours_ang": "6 Cu at 2.569, 6 Cu at 2.577", "move_off_the_site_ang": 0.0, "bader_charge_e": -0.74, "segregation_on_the_coarser_mesh_eV": -0.003}}, {"height_ang": -9.3, "segregation_energy_eV": {"r2SCAN": 0.0}, "r2SCAN": {"without_the_guest": {"stacking": "cubic", "neighbours_ang": "12 Cu at 2.528", "bader_charge_e": 0.0}, "neighbours_ang": "6 Cu at 2.569, 6 Cu at 2.578", "move_off_the_site_ang": 0.0, "bader_charge_e": -0.74, "segregation_on_the_coarser_mesh_eV": 0.0}}, {"height_ang": 11.36, "role": "the reference", "stands_at_eV": 0.0, "r2SCAN": {"without_the_guest": {"stacking": "cubic", "neighbours_ang": "12 Cu at 2.528", "bader_charge_e": 0.0}, "neighbours_ang": "6 Cu at 2.569, 6 Cu at 2.578", "move_off_the_site_ang": 0.0, "bader_charge_e": -0.74}}], "change_in_the_fault's_energy_for_each_percent_of_those_sites_mJ_per_m2": {"about": "It's an estimate for dilute guests spread at random, with no segregation. One part sums the energies on the 6 atomic planes of Cu nearest the fault, and is uncertain by about 0.9, from the reference alone. The other is from the fault's own stress, as each per cent changes the lattice by +0.142%, taken as alike along all axes.", "r2SCAN": 0.3, "its_parts": {"from_the_sites": -0.2, "from_the_lattice": 0.5}}, "relaxation_volume_at_the_reference_from_the_cell's_pressure_r2SCAN_ang3": 4.9, "clean_fault_r2SCAN": {"energy_mJ_per_m2": 50.4, "expansion_along_the_normal_ang": 0.01, "volume_for_each_site_ang3": 11.43}, "perfect_crystal_r2SCAN": {"space_group": "Fm-3m (225)", "unstrained_cell_to_which_the_indices_refer": {"a_ang": 3.576, "b_ang": 3.576, "c_ang": 3.576, "alpha": 90.0, "beta": 90.0, "gamma": 90.0}, "bulk_modulus_at_fixed_shape_and_sites_GPa": 162}, "structures_r2SCAN": {"about": "The atoms are those nearest the guest, in Å from it, with z along the fault's normal.", "cell_ang": [[7.585, -4.379, 0.0], [0.0, 8.759, 0.0], [0.0, 0.0, 22.719]], "at_a_height_of_-1.04_ang": ["Pt 0.000 0.000 0.000", "Cu 1.291 2.222 0.008", "Cu 2.570 0.007 0.008", "Cu -1.279 -2.229 0.008", "Cu 1.279 -2.229 0.008", "Cu -2.570 0.007 0.008", "Cu -1.291 2.222 0.008", "Cu 1.286 0.742 -2.108", "Cu 0.000 -1.485 -2.108", "Cu -1.286 0.742 -2.108", "Cu 1.281 0.739 2.124", "Cu 0.000 -1.479 2.124", "Cu -1.281 0.739 2.124", "Cu -2.526 -1.458 -2.068", "Cu 2.526 -1.458 -2.068", "Cu 0.000 2.917 -2.068", "Cu -2.529 -1.460 2.091", "Cu 2.529 -1.460 2.091", "Cu 0.000 2.920 2.091", "Cu 0.000 0.000 4.168", "Cu -3.784 -2.185 0.009", "Cu 0.000 4.370 0.009", "Cu 3.784 -2.185 0.009", "Cu 1.263 -3.659 -2.069", "Cu -2.537 2.924 -2.069", "Cu -1.266 -0.731 -4.147", "Cu 0.000 1.462 -4.147", "Cu 1.266 -0.731 -4.147", "Cu 1.264 -3.656 2.093", "Cu -2.534 2.923 2.093"], "at_the_reference": ["Pt 0.000 0.000 0.000", "Cu 1.285 2.225 0.000", "Cu 2.569 0.000 0.000", "Cu -1.285 -2.225 0.000", "Cu 1.285 -2.225 0.000", "Cu -2.569 0.000 0.000", "Cu -1.285 2.225 0.000", "Cu 1.286 0.742 -2.108", "Cu -1.286 -0.742 2.108", "Cu 1.286 -0.742 2.108", "Cu 0.000 -1.485 -2.108", "Cu 0.000 1.485 2.108", "Cu -1.286 0.742 -2.108", "Cu 2.529 1.460 2.074", "Cu -2.529 -1.460 -2.074", "Cu 0.000 -2.921 2.074", "Cu 2.529 -1.460 -2.074", "Cu -2.529 1.460 2.074", "Cu 0.000 2.921 -2.074", "Cu 3.793 2.190 0.000", "Cu 0.000 4.379 0.000", "Cu 3.793 -2.190 0.000", "Cu 2.535 -2.924 2.075", "Cu 1.265 -3.658 -2.075", "Cu -1.265 3.658 2.075", "Cu -2.535 2.924 -2.075", "Cu 1.266 0.731 4.149", "Cu -1.266 -0.731 -4.149", "Cu 0.000 -1.461 4.149", "Cu 1.266 -0.731 -4.149"]}, "run_times": ["r²SCAN relaxation of the perfect crystal, in our DFT code (1 atoms): 12 s on 8 vCPUs (AMD EPYC).", "r²SCAN relaxation of a fault, with single points of it and of the perfect crystal, in our DFT code (11 atoms): 221 s on 16 vCPUs (AMD EPYC).", "a search of a guest's sites and forms on the learned potential PET-MAD (132 atoms): 55 s on 16 vCPUs (AMD EPYC).", "r²SCAN runs of the wide cell without a guest, in our DFT code, 2 runs (132 atoms): 40 to 160 s each on 16 vCPUs (AMD EPYC).", "r²SCAN relaxation and single point of a guest at one site, in our DFT code, 5 runs (132 atoms): 720 to 1,393 s each on 16 vCPUs (AMD EPYC).", "PBEsol search for the perfect crystal's volume, in our DFT code (1 atoms): 4 s on 8 vCPUs (AMD EPYC).", "PBEsol single points on r²SCAN's structures, in our DFT code, 4 runs (132 atoms): 263 to 608 s each on 16 vCPUs (AMD EPYC).", "RPBE search for the perfect crystal's volume, in our DFT code (1 atoms): 6 s on 8 vCPUs (AMD EPYC).", "RPBE single points on r²SCAN's structures, in our DFT code, 4 runs (132 atoms): 226 to 700 s each on 16 vCPUs (AMD EPYC)."]}